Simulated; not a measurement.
{"step": "C2H5* + O* → CH3CH* + OH*", "face": "Ru(10-11)", "about": "Part of a network of reactions for the thermal atomic layer deposition of Ru on itself. The slab was cut from the crystal at rev-vdW-DF2's lattice (a = 2.711, c = 4.276 Å), and is 6.5 Å thick, with its lowest 50% of atoms held. In rev-vdW-DF2 its surface energy is 10% above that of the lowest face that was tried, (0001). In rev-vdW-DF2's tests of this slab with Cl, CO and an adatom, a finer k-mesh than the energies' moved an energy of adsorption by up to 0.02 eV (1.0%), a wider cell (where the site was the same) by 0.008 eV (0.4%), and more held layers by 0.09 eV (4.8%), where the percentages are of those energies' mean size.", "method": "Plane-wave PAW DFT in our DFT code. rev-vdW-DF2 made the structures and vibrations, from starts that learned potentials proposed, and r²SCAN+rVV10, optB88-vdW and RPBE are single points on those structures. optB88-vdW is close kin to rev-vdW-DF2, so their agreement shows little, and RPBE has no dispersion, so it binds large fragments too weakly. A star marks what is adsorbed. Each fragment is alone in its cell on a clean face, where a film that grows is crowded and rough. Energies are electronic, with no zero-point energy unless they say so. The slab is Ru56, with its lowest 28 atoms held, in a cell of 0.93 nm² by 22.5 Å, with a dipole correction. Its k-mesh is 2×2 shifted for structures and 3×3 for energies, which are extrapolated from a Gaussian smearing of 0.2 eV. Each energy had a search for lower electronic states. rev-vdW-DF2's also tested for a magnet, and the other methods have spin only where it found one. Wavenumbers are with the slab held still, so by the reduced mass the stretch of a bond to one of its atoms is too low, by up to about half where that atom is much the lighter. Reactants and products are each at their lowest found, and apart, from runs that aren't among those timed here. Atoms count as bonded within 1.22 times the sum of their covalent radii plus 0.1 Å, and hollows of different stacking aren't told apart.", "search": "The learned potential PET-MAD began 18 scans and 40 guesses with the bonds half made, and refined the lowest, which it also tried at 24 other places. Another learned potential climbed from 32 copies of the lowest tops. DFT tried 1 of the lowest paths, and a lower one may exist. Moves between sites and conformers are taken to be faster than the step. One calculator jumped between all these structures, which is the likely cause of any warning on its trajectory's energy.", "known_errors": ["Against 15 barriers of small molecules on Ru, Rh, Ir and NiAl, derived from measurements (three are those of functionals that match molecular beams, one of them RPBE), the mean absolute error was 0.41 eV (46% of the mean size) in rev-vdW-DF2, 0.50 (55%) in r²SCAN+rVV10, 0.35 (39%) in optB88-vdW and 0.16 (18%) in RPBE. On average rev-vdW-DF2 put the 7 from the gas 0.56 eV (77%) too low, the 5 splittings on the surface 0.29 eV (31%) too low and the 3 recombinations 0.28 eV (22%) too high. In rev-vdW-DF2, 29 differences between them of over 0.2 eV (0.87 on average) were 58% off, and 86% had the right sign. So rev-vdW-DF2 missed our pass mark (0.2 eV and 25%, with differences under 50% off and 85% right in sign). RPBE met it. Trends between faces are barely tested. No measured case had a halogen, a precursor or a large ligand, or was on Mo or a silicide.", "A random 162 steps were searched again on PET-MAD alone, about three times as hard and from another seed. In rev-vdW-DF2 its top was over 0.1 eV lower (about 14% of a typical barrier) in 24, and that much higher in 11. Only 10 of the lower ones were converged saddles that lead to the products, and those were at most 0.5 eV lower.", "As a test of the program alone, VASP made r²SCAN+rVV10 single points on the same structures for 1099 steps of smaller fragments without spin. Its barriers differed from our DFT code's by a mean 0.004 eV (0.6% of their mean size), and by at most 0.03."], "outcome": "The top is a saddle that was converged on DFT's forces, with a negative curvature along its mode. DFT relaxations from its two sides gave the structures before and after it. Those could stop at 0.05 eV/Å, so either may be a shelf and no true minimum.", "top_above_the_reactants_eV": {"rev-vdW-DF2": 1.22, "r²SCAN+rVV10": 1.3, "optB88-vdW": 1.27, "RPBE": 1.28, "range": "0.08 eV, 6% of their mean size (0.08 eV without RPBE)"}, "reaction_energy_eV": {"rev-vdW-DF2": 0.09, "r²SCAN+rVV10": 0.05, "optB88-vdW": 0.12, "RPBE": 0.1, "range": "0.07 eV, of values near zero (0.07 eV without RPBE)", "signs": "agree"}, "rates": {"about": "By transition-state theory, at kT/h over the highest in free energy of the top and the two sides, with no tunnelling, diffusion or count of equivalent paths. Where two fragments meet, a constant is per site, and is to be multiplied by both coverages. The adsorbate's atoms vibrate harmonically on a rigid slab, with imaginary modes and those under 50 cm⁻¹ raised to that, which understates the entropy of what is loosely bound.", "°C": [200, 300, 400], "forward": {"rev-vdW-DF2_zero_point_change_to_the_top_eV": -0.17, "rev-vdW-DF2_prefactor_over_the_top_at_300_°C_per_s": "8.3e+12", "log10_rate_constant_per_s": {"rev-vdW-DF2": [1.7, 3.7, 5.2], "r²SCAN+rVV10": [0.8, 3.0, 4.5], "optB88-vdW": [1.2, 3.3, 4.8], "RPBE": [1.0, 3.2, 4.7], "range": [0.9, 0.7, 0.7], "range_without_RPBE": [0.9, 0.7, 0.7]}}, "backward": {"rev-vdW-DF2_zero_point_change_to_the_top_eV": -0.13, "rev-vdW-DF2_prefactor_over_the_top_at_300_°C_per_s": "4.6e+12", "log10_rate_constant_per_s": {"rev-vdW-DF2": [2.0, 3.9, 5.2], "r²SCAN+rVV10": [0.7, 2.8, 4.3], "optB88-vdW": [1.8, 3.7, 5.1], "RPBE": [1.5, 3.5, 4.8], "range": [1.3, 1.1, 0.9], "range_without_RPBE": [1.3, 1.1, 0.9]}}}, "in_rev-vdW-DF2": {"apart": {"C2H5*": "C to 3 Ru; H to 1 Ru (×2)", "O*": "O to 3 Ru", "CH3CH*": "C to 3 Ru; H to 1 Ru", "OH*": "O to 3 Ru"}, "along_the_path": {"before": {"eV_against_the_top_on_the_structures_mesh": -1.03, "parting_C1–H2_Å": 1.17, "forming_H2–O8_Å": 3.6, "bonded": "C to 3 Ru; H to 1 Ru (×2); O to 3 Ru"}, "top": {"eV_against_the_top_on_the_structures_mesh": 0.0, "parting_C1–H2_Å": 1.45, "forming_H2–O8_Å": 1.38, "bonded": "C to 3 Ru; H to 1 Ru; O to 2 Ru"}, "after": {"eV_against_the_top_on_the_structures_mesh": -0.78, "parting_C1–H2_Å": 2.42, "forming_H2–O8_Å": 0.98, "bonded": "C to 3 Ru; H to 1 Ru; O to 2 Ru"}}, "at_the_top": {"bonds_to_the_slab_Å": {"C1–Ru(s)": [2.15, 2.16, 2.27], "H3–Ru(s)": [1.83], "O8–Ru(s)": [1.97, 1.99]}, "own_bonds_Å": {"C1–H3": 1.21, "C1–C4": 1.53, "C4–H5": 1.1, "C4–H6": 1.1, "C4–H7": 1.1}, "bader_charge_e": -0.99, "bader_charges_e": {"C1": -0.5, "H2": 0.31, "H3": -0.02, "C4": 0.04, "H5": 0.02, "H6": 0.02, "H7": 0.03, "O8": -0.89}, "work_function_eV": {"clean": 5.2, "with_it": 4.82}, "d_band_centre_of_the_bonded_atoms_when_clean_eV": -1.38, "largest_move_of_a_slab_atom_Å": 0.11, "wavenumbers_cm-1": "1458i 108 127 168 241 297 338 366 388 515 562 954 966 1003 1072 1131 1341 1412 1419 1480 1880 2916 2977 3005", "structure_Å": "C1 0.00 0.00 1.38; H2 -1.41 0.33 1.28; H3 -0.38 -1.14 1.52; C4 0.33 0.34 2.83; H5 1.11 -0.33 3.23; H6 0.70 1.37 2.90; H7 -0.56 0.24 3.48; O8 -2.74 -0.01 1.38; Ru(s) -0.52 1.30 -0.25; Ru(s) -0.50 -1.47 -0.28; Ru(s) 1.70 -0.05 0.05; Ru(s) -3.20 1.38 0.08; Ru(s) -3.17 -1.46 0.09"}}, "run_times": ["a search for a fragment's poses with the learned potential PET-MAD (63 atoms): 235 s on 16 vCPUs (Intel Xeon).", "a search for a step's saddles with the learned potential PET-MAD (64 atoms): 1,173 s on 16 vCPUs (Intel Xeon).", "rev-vdW-DF2 search for a saddle and its ends in our DFT code, with the learned potential PET-MAD choosing the steps (64 atoms): 986 s on 16 vCPUs (Intel Xeon).", "rev-vdW-DF2 relaxation of a slab in our DFT code (56 atoms): 27 s on 16 vCPUs (AMD EPYC).", "rev-vdW-DF2 single point on a slab in our DFT code, with a search for lower electronic states, 3 runs (56 to 64 atoms): 19 to 888 s each on 16 vCPUs (AMD EPYC, Intel Xeon).", "r²SCAN+rVV10 single point on a slab in our DFT code, with a search for lower electronic states, 2 runs (56 to 64 atoms): 134 to 490 s each on 16 vCPUs (AMD EPYC, Intel Xeon).", "optB88-vdW single point on a slab in our DFT code, with a search for lower electronic states, 2 runs (56 to 64 atoms): 45 to 57 s each on 16 vCPUs (AMD EPYC).", "RPBE single point on a slab in our DFT code, with a search for lower electronic states, 2 runs (56 to 64 atoms): 37 to 65 s each on 16 vCPUs (AMD EPYC, Intel Xeon).", "searches for saddles and their ends with a learned potential, and not DFT (64 atoms): 16 s on one shared H100.", "rev-vdW-DF2 force constants of an adsorbate by finite differences in our DFT code, 2 runs (64 atoms): 370 to 490 s each on 16 vCPUs (AMD EPYC, Intel Xeon)."]}